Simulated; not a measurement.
{"formula": "Ag2ZnSiTe4", "space_group": "I-4", "property": "piezoelectric response", "method": {"name": "r²SCAN+rVV10, from the Berry phases and stresses of strained cells, the Born charges and the vibrations at Γ, at 0 K, with the response to a field in r²SCAN", "program": "dft", "known_error": "In our tests of r²SCAN on three crystals like wurtzite, d₃₃ was 2 to 20% from the measured one, and a soft crystal's coefficients, or those whose electrons' and atoms' parts largely cancel, can be much further off."}, "notes": ["The coefficients are the independent ones of one domain, in Voigt's notation, with x along a and y in the plane of a and b. e is for a held strain, and d for a free crystal.", "The values leave out spin–orbit coupling.", "The remaining notes are on the crystal's structure and ground state.", "r²SCAN+rVV10 puts Cu's and Ag's filled d levels too high, so such a compound's gap is typically 0.6 to 1.1 eV too narrow, and can close.", "With spin–orbit coupling a gap in r²SCAN+rVV10 is usually too narrow, so it needn't be nearer the real one than the gap without."], "caution": "Some of these results are doubtful; see the notes after them.", "structure": {"cell": {"a": 6.303, "c": 11.82}, "sites": [["Ag", "2a", 0, 0, 0], ["Ag", "2c", 0, 0.5, 0.25], ["Zn", "2b", 0, 0, 0.5], ["Si", "2d", 0, 0.5, 0.75], ["Te", "8g", 0.2242, 0.2593, 0.627]], "relaxed_in": "r²SCAN+rVV10", "starting_structure": "a calculated one, made by putting other elements into a structure from the Materials Project or the Crystallography Open Database and relaxing it with the learned potential PET-OMat"}, "values": {"largest_longitudinal_e_C_per_m2": 0.11, "largest_longitudinal_d_pC_per_N": 2.4, "largest_shear_d_pC_per_N": 6.6, "size_of_hydrostatic_d_pC_per_N": 0.0, "largest_longitudinal_g_mV_m_per_N": 23.8, "largest_thickness_coupling_k2_percent": 0.1, "largest_shear_thickness_coupling_k2_percent": 1.0, "largest_clamped_film_e31f_C_per_m2": 0.16, "largest_harvesting_figure_GPa": 0.3, "e_C_per_m2": {"e14": 0.15, "e15": 0.0, "e31": -0.03, "e36": -0.03}, "d_pC_per_N": {"d14": 6.6, "d15": 0.0, "d31": -1.3, "d36": -1.1}, "elastic_constants_GPa": {"C11": 66.9, "C12": 41.9, "C13": 43.9, "C33": 60.2, "C44": 22.7, "C66": 23.5, "C16": -0.1}}, "ground_state": {"method": "r²SCAN+rVV10", "program": "dft", "energy_above_hull_meV_per_atom": 1, "magnetic_order": "none"}, "notes_on_the_results": {"notes": ["The longitudinal e is largest in size along (x, y, z) = (0.54, 0.61, 0.58), at +0.11 C/m². Of that, −0.59 comes from the electrons with the atoms held, and +0.70 from the atoms' shifts.", "A plate's most nearly longitudinal thickness vibration has a coupling k² of up to 0.1%, with the plate's normal along (x, y, z) = (0.55, 0.62, 0.56). Along it, the static permittivity with the cell held is 11.1, and the stiffness against stretching is 81 GPa. A shear thickness vibration's k² is up to 1.0%, with the normal along (x, y, z) = (0.71, 0.71, 0.00).", "In a film that its substrate holds in the plane, the transverse coefficient e₃₁,f, which is the charge on its faces for a stretch in the plane, is up to 0.16 C/m² in size, with the film's normal along (x, y, z) = (0.43, 0.60, 0.67). The harvesting figure e₃₁,f²/ε is up to 0.3 GPa, with the normal along (x, y, z) = (0.43, 0.60, 0.67), where the film's relative permittivity is 11.1.", "In size, the largest longitudinal d is 2.4 pC/N, along (x, y, z) = (0.52, 0.63, 0.58). The largest voltage coefficient g of a plate with electrodes on its faces, which is d over the free crystal's permittivity, both along its normal, is 23.8 mV m/N, along (x, y, z) = (0.52, 0.63, 0.58). The largest shear coefficient of any cut is 6.6 pC/N in size, with the field along a, and the shear in the plane normal to the field. The crystal isn't polar, so an equal pressure on all sides gives no polarisation.", "The electrons' and the atoms' parts largely cancel, so e and the figures that follow from it are rough."]}, "run_times": {"this_property": ["r²SCAN+rVV10 finite-difference Γ-point phonons with their ground state (8 atoms, 5×5×5 k-mesh): 7.2 min on 16 vCPUs (AMD EPYC).", "r²SCAN DFPT permittivity and Born charges with their ground state (8 atoms, 5×5×5 k-mesh, 6×6×6 k-mesh for the field's response in a reduced basis): 3.4 min on 16 vCPUs (Intel Xeon).", "r²SCAN+rVV10 single point with Berry-phase polarisation (8 atoms, 6×6×6 k-mesh): 2.5 min on 4 vCPUs (Intel Xeon).", "r²SCAN+rVV10 single point with Berry-phase polarisation, 4 runs (8 atoms, 6×6×6 k-mesh): 39 s to 1.8 min each on 16 vCPUs, summing to 4.6 min.", "Together these used 4.2 vCPU-hours."]}}